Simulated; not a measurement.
{"formula": "NiMn0.5Rh0.5F6", "space_group": "R-3", "property": "random alloy", "of": {"alloy": "NiMn1-xRhxF6", "x": 0.5}, "method": {"name": "r²SCAN+U (U = 2.4 eV on Ni and 1.7 eV on Mn) on a special quasirandom cell of 128 atoms, at 0 K and without the entropy of mixing; the gap is HSE06's without spin–orbit coupling, from that cell's highest filled level to its lowest empty one", "program": "The DFT code, and icet 4.0 for the arrangement", "known_error": "In our tests on 44 magnetic insulators of 3d metals, HSE06 missed the measured gap, mostly an edge of absorption, by 0.7 eV on average, and was usually too wide."}, "notes": ["The gap is that of one small arrangement, whose outermost levels may lie on a few atoms, so it can differ in a larger cell.", "In our tests two codes' mixing energies differed by up to 1.3 meV per atom, which here would be 0.04 eV in the interaction parameter.", "HSE06 can hold up the moments of an open d shell, and open a false gap in a compound that is really a metal, or make a real gap far too wide.", "r²SCAN+U can choose the wrong magnetic order for an end member, or give one to a crystal that really has none.", "Spin–orbit coupling is left out, though it is strong on Rh, and can change or remove the moments, and with them the order and any gap.", "The distances are means over each shared site's 6 nearest atoms.", "The formation energy is relative to Ni's fitted energy, Mn's fitted energy, fcc Rh and F₂'s fitted energy."], "caution": "Some of these results are doubtful; see the notes after them.", "values": {"band_gap_eV": 2.16, "mixing_energy_meV_per_atom": 0.8, "interaction_parameter_eV_per_shared_site": 0.027, "formation_energy_eV_per_atom": -2.206, "net_spin_moment_μB_per_atom": 0.5, "mean_sizes_of_spin_moments_in_atomic_spheres_μB": {"Ni": 1.75, "Mn": 2.57, "Rh": 0.59, "F": 0.05}, "density_g_per_cm3": 4.47, "volume_Å3_per_atom": 11.67, "volume_above_vegards_law_percent": 0.0, "mean_nearest_neighbour_distances_Å": {"Mn–F": 1.82, "Rh–F": 1.92}}, "structure": {"cell": {"a": 4.916, "c": 13.385}, "sites": [["Ni", "3a", 0, 0, 0], [{"Mn": 0.5, "Rh": 0.5}, "3b", 0, 0, 0.5], ["F", "18f", 0.0143, 0.369, 0.2478]], "relaxed_in": "r²SCAN+U", "starting_structure": "one between the relaxed NiMnF6 and NiRhF6, both begun in the structure of NiMnF6, which is a calculated one from the Materials Cloud three-dimensional crystals database, as copied in the data set Massive Atomic Diversity"}, "ground_state": {"method": "r²SCAN+U", "program": "dft", "energy_above_hull_meV_per_atom": 1}, "notes_on_the_results": {"notes": ["Those differ slightly, which adds to the error of any difference between the runs, and can by itself fail a check.", "The cell's spins were started in the ferromagnetic order that was found for NiMnF6, but any on Rh as they lie in NiRhF6, with its ions' orbitals filled as in the end members. No other start was tried, so a lower state may exist, and a real alloy's spins may be disordered. The mixing energy is taken from each end member's own lowest state, which for NiRhF6 is ferromagnetic.", "The structure is the supercell's average, in NiMnF6's symmetry, and the atoms lie up to 0.09 Å from its sites. A learned potential took the relaxation's first steps, and DFT finished it."]}, "run_times": {"this_property": ["r²SCAN+U single point, 8 runs: from 3 s (8 atoms, 100 k-points, light settings) to 14 s (8 atoms, 8×8×8 k-mesh, spin-polarised) on 4 vCPUs, summing to 54 s.", "r²SCAN+U single point, 9 runs (spin-polarised): from 7 s (16 atoms, 64 k-points, light settings) to 38 s (32 atoms, 128 k-points) on 16 vCPUs (AMD EPYC), summing to 2.6 min.", "r²SCAN+U relaxation (8 atoms, 98 k-points, spin-polarised, 7 steps): 12 s on 4 vCPUs (AMD EPYC).", "r²SCAN+U relaxation, 3 runs (spin-polarised): from 14 s (16 atoms, 60 k-points, 5 steps) to 17 s (16 atoms, 60 k-points, 6 steps) on 16 vCPUs (AMD EPYC), summing to 47 s.", "r²SCAN+U single point with band energies, 2 runs (8 atoms, 8×8×8 k-mesh, spin-polarised): 7 s (bands at 146 k-points) and 8 s (bands at 38 k-points) on 16 vCPUs (AMD EPYC).", "r²SCAN+U single point with band energies (8 atoms, 8×8×8 k-mesh, bands at 15 k-points, spin-polarised): 19 s on 4 vCPUs (AMD EPYC).", "The learned potential PET-OMat, first guess at the structure, which DFT may not use (8 atoms): 9 s on 4 vCPUs (Intel Xeon).", "r²SCAN+U single point, 11 runs: from 6 s (8 atoms, 6×6×6 k-mesh, light settings) to 17 s (8 atoms, 432 k-points, spin-polarised) on 4 vCPUs (AMD EPYC), summing to 1.9 min.", "r²SCAN+U single point, 7 runs (spin-polarised): from 10 s (16 atoms, 108 k-points, light settings) to 8.9 min (128 atoms, 3×3×3 k-mesh) on 16 vCPUs (AMD EPYC), summing to 11 min.", "r²SCAN+U search for the lowest filling of the orbitals, 2 runs (8 atoms, 3×3×3 k-mesh, spin-polarised, light settings): 6 to 15 s each on 4 vCPUs (AMD EPYC).", "r²SCAN+U relaxation, 4 runs (spin-polarised): from 11 s (8 atoms, 6×6×6 k-mesh, 7 steps) to 7.2 min (128 atoms, 18 k-points, 5 steps) on 16 vCPUs (AMD EPYC), summing to 8.4 min.", "r²SCAN+U single point (32 atoms, 64 k-points, spin-polarised, light settings): 39 s on 16 vCPUs (AMD EPYC).", "r²SCAN+U single point with band energies, 5 runs (spin-polarised): from 8 s (8 atoms, 8×8×8 k-mesh, bands at 38 k-points) to 16 min (128 atoms, 3×3×3 k-mesh, bands at 41 k-points) on 16 vCPUs (AMD EPYC), summing to 47 min.", "The learned potential PET-OMat, relaxations of the shaken end members, with the choice of their supercell (128 atoms): 57 s on 4 vCPUs (AMD EPYC).", "icet and the learned potential PET-OMat, search for a special quasirandom structure, and its relaxation to start DFT from (128 atoms): 42 s on 4 vCPUs (AMD EPYC).", "HSE06 single point (128 atoms, 8 k-points, spin-polarised): 11 min on 32 vCPUs (AMD EPYC).", "Together these used 25 vCPU-hours.", "Its runs, timed or not, include those on its pure end members."]}}